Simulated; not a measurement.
{"formula": "Ba2CaIr3O12", "space_group": "C2/m", "property": "magnetic moments under pressure", "method": {"name": "r²SCAN, from cells of slightly less and more volume with the shape and atoms relaxed, at 0 K", "program": "dft", "known_error": "In our tests of r²SCAN on three strongly magnetic metals, the net moment's fall with pressure was within 12% of the measured one in two of them, but three times too small in YFe₂, and in 29 crystals whose d ln m/d ln V was 1 or more, another meta-GGA found no magnetic order in half, and typically differed by a factor of two in the rest."}, "notes": ["The values leave out spin–orbit coupling.", "The remaining notes are on the crystal's structure and ground state.", "Without a U, r²SCAN can turn an insulating oxide or halide with moments into a metal.", "The magnetic orders were compared without spin–orbit coupling, which is strong on Ir, and can change which is lowest.", "r²SCAN can give a metal moments that are too large, or that the real one lacks, and can choose the wrong order."], "caution": "Some of these results are doubtful; see the notes after them.", "values": {"log_moment_slope_with_log_volume": 0.5, "hydrostatic_bulk_modulus_GPa": 85.3}, "structure": {"cell": {"a": 11.936, "b": 7.135, "c": 7.17, "beta": 124.66}, "sites": [["Ba", "4i", 0.4015, 0, 0.643], ["Ca", "2a", 0, 0, 0], ["Ir", "2c", 0, 0, 0.5], ["Ir", "4e", 0.25, 0.25, 0], ["O", "4i", 0.1107, 0, 0.3923], ["O", "4i", 0.2276, 0, 0.0808], ["O", "8j", 0.1004, 0.2233, 0.6873], ["O", "8j", 0.1276, 0.3125, 0.0692]], "relaxed_in": "r²SCAN", "starting_structure": "a calculated one from the Alexandria database"}, "ground_state": {"method": "r²SCAN", "program": "dft", "energy_above_hull_meV_per_atom": 61, "magnetic_order": "ferromagnetic", "kind_of_order_is_decided_in_this_method": false}, "notes_on_the_results": {"notes": ["With 2% less and more volume (steps of 0.02 in ln V), and the shape and atoms relaxed, in the same magnetic order, the pressure changes by +1.81 and −1.60 GPa, which is a bulk modulus of 85.3 GPa. Each 1% of volume changes a by 0.53%, b by 0.17% and c by 0.63%, and the angles too.", "The integral of the spin density's size, which is 0.31 μB per atom, changes by −1.09% when squeezed and by +0.91% when stretched, so d ln m/d ln V is 0.50. The net moment changes by −0.007 and +0.003 μB per formula unit.", "Its elastic constants didn't settle whether the structure is mechanically stable, and these results are for it with its symmetry kept.", "The remaining notes are on the crystal's structure and ground state.", "The crystal's relaxation began in space group R-3m with 18 atoms in the primitive cell, and didn't keep that symmetry.", "The magnetic order is undecided, since an order that lay near or below parallel spins in rougher runs has no final run on this structure.", "Spin–orbit coupling takes the ground state's density of states at the Fermi level from 0.21 to 0.30 per eV per atom."]}, "run_times": {"this_property": ["r²SCAN relaxation in a fixed cell, 9 runs (72 atoms, 108 k-points, spin-polarised): from 3.8 min (7 steps) to 19 min (6 steps) on 16 vCPUs, summing to 94 min."]}}